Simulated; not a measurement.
{"formula": "Zr3Co8Pt", "space_group": "R3m", "property": "electric field gradients and quadrupole couplings", "method": {"name": "r²SCAN", "program": "our DFT code", "known_error": "In our tests on 74 crystals, none a known magnet or with a U, 83 quadrupole couplings lay typically 10% from the measured ones, but small ones can be far off, and in four salts with nearly degenerate d orbitals Fe's Mössbauer splittings were mostly 1.6 to 3 times too large."}, "notes": ["The gradients are for atoms at rest. Vzz is the tensor's principal value of largest size. A coupling is the size of eQVzz/h, for the isotope's tabulated quadrupole moment Q (Stone, IAEA, INDC(NDS)-0833, 2021). A site's number counts its element's sites in the structure's order. The gradients are calculated with harder PAW data than usual, which can change the gradients at elements other than Pt by about a tenth.", "Spin–orbit coupling is left out, which can move the gradients at and beside Pt. In our tests it moved some heavy elements' by next to nothing, and Bi's in Bi₂Se₃ by over half.", "The gradient at Pt is what is left of large parts that cancel. In our repeats of gradients over 0.3 × 10²¹ V/m² that passed our other checks, our DFT code's and VASP's sizes differed by over a quarter at 3 of 36 sites of Pd and 12 of 55 of Pt.", "The gradients are those of the magnetic state, whose order, uneven filling of the orbitals or slight distortion can give a site a gradient or an asymmetry that the structure's symmetry forbids. Where it makes a site's atoms differ, the largest is given. An NQR line leaves out the hyperfine field of that order, which would split it.", "The remaining notes are on the crystal's structure and ground state.", "r²SCAN puts the magnetic metals Cr, Fe and Co too low in energy beside many of their compounds, so one that has been made can seem unstable, most of all where that element is among its competing phases.", "r²SCAN can give a metal moments that are too large, or that the real one lacks, and can choose the wrong order."], "caution": "Some of these results are doubtful; see the notes after them.", "values": {"sites": {"Zr1": {"Vzz_1e21_V_per_m2": 3.62, "asymmetry": 0.0, "isotope": "91Zr", "quadrupole_coupling_size_MHz": 15.4, "highest_NQR_line_MHz": 4.62}, "Zr2": {"Vzz_1e21_V_per_m2": -0.99, "asymmetry": 0.0, "isotope": "91Zr", "quadrupole_coupling_size_MHz": 4.22, "highest_NQR_line_MHz": 1.27}, "Zr3": {"Vzz_1e21_V_per_m2": -1.24, "asymmetry": 0.0, "isotope": "91Zr", "quadrupole_coupling_size_MHz": 5.26, "highest_NQR_line_MHz": 1.58}, "Co1": {"Vzz_1e21_V_per_m2": -0.65, "asymmetry": 0.0, "isotope": "59Co", "quadrupole_coupling_size_MHz": 6.57, "highest_NQR_line_MHz": 1.41}, "Co2": {"Vzz_1e21_V_per_m2": -4.29, "asymmetry": 0.0, "isotope": "59Co", "quadrupole_coupling_size_MHz": 43.6, "highest_NQR_line_MHz": 9.33}, "Co3": {"Vzz_1e21_V_per_m2": 3.21, "asymmetry": 0.78, "isotope": "59Co", "quadrupole_coupling_size_MHz": 32.6, "highest_NQR_line_MHz": 6.52}, "Co4": {"Vzz_1e21_V_per_m2": -3.78, "asymmetry": 0.33, "isotope": "59Co", "quadrupole_coupling_size_MHz": 38.4, "highest_NQR_line_MHz": 8.15}}}, "structure": {"cell": {"a": 4.87, "c": 23.78}, "sites": [["Zr", "3a", 0, 0, 0], ["Zr", "3a", 0, 0, 0.1301], ["Zr", "3a", 0, 0, 0.5155], ["Co", "3a", 0, 0, 0.3208], ["Co", "3a", 0, 0, 0.8186], ["Co", "9b", 0.1666, 0.8334, 0.4021], ["Co", "9b", 0.1707, 0.8293, 0.9025], ["Pt", "3a", 0, 0, 0.6347]], "relaxed_in": "r²SCAN", "starting_structure": "a calculated one from the Alexandria database"}, "ground_state": {"method": "r²SCAN", "program": "our DFT code", "energy_above_hull_meV_per_atom": 68, "magnetic_order": "ferromagnetic"}, "notes_on_the_results": {"notes": ["At Pt, a coarser mesh of k-points changes the gradient by 9%.", "By Löwdin's projections, Pt's d orbitals hold 9.01 electrons, and dxy + dx²−y² − (dxz + dyz)/2 − dz² is 0.00, with z along the axis of Vzz. These counts move charge from anions to cations, so they compare only between sites with like neighbours, and to about 0.03 electron. A positive imbalance makes Vzz more positive, but uneven p orbitals, which aren't counted, often outweigh it.", "At Zr1, Zr2, Zr3, Co1, Co2, Co3 and Co4, a coarser mesh of k-points may change the gradient by up to a quarter, or by 0.04 × 10²¹ V/m² where it is small."]}, "run_times": {"this_property": ["Our DFT code, r²SCAN single point with electric field gradients, 2 runs (12 atoms, spin-polarised, 800 eV cutoff): 2.8 min (500 k-points) and 8.6 min (1,323 k-points) on 16 vCPUs (Intel Xeon).", "Our DFT code, r²SCAN single point (12 atoms, 784 k-points, spin-polarised): 2.5 min on 16 vCPUs (Intel Xeon).", "Together these used 3.7 vCPU-hours."]}}